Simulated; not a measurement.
{"formula": "CaFeInO4", "space_group": "Cmcm", "property": "magnetic ordering temperature, exchange couplings and magnons", "method": {"name": "r²SCAN+U (U = 2.5 eV on Fe) fit to collinear orders' energies, with a classical Monte Carlo", "program": "The DFT code and UppASD 6.0.2", "known_error": "On oxides and fluorides with a U it was mostly too low, and came within a quarter of the measured ordering temperature for 7 of 9 in our first test but only 1 of 11 in a second, where it gave 0.1 to 2 times the measured one, and it was far too high for a ferromagnetic iodide."}, "notes": ["These values belong to the calculated collinear order, which may well not be the real one, and another order would have others.", "The couplings are from the energies of collinear orders, with the relaxed crystal held. 16 runs were made, in cells of up to 28 atoms. The k-meshes have 24 to 48 points.", "The model leaves out anisotropy, which can hold a collinear order against a small gain.", "The Curie–Weiss temperature is much rougher than an ordering temperature, and can have the wrong sign where couplings compete.", "A coupling's neighbours are the number of such pairs that an atom of its first site has, on average.", "With the same couplings, quantum spins S would have mean-field and Curie–Weiss temperatures (S + 1)/S times as large as these classical ones.", "With a U the couplings and magnons may still be too strong. Classical spins order too low, which can hide that in the temperature.", "The remaining notes are on the crystal's structure and ground state.", "In our tests on oxides, the gap in r²SCAN with a U missed measured ones by 0.5 eV on average, and was about as often too wide as too narrow.", "r²SCAN+U can choose the wrong magnetic order, or give one to a crystal that really has none."], "caution": "Some of these results are doubtful; see the notes after them.", "structure": {"cell": {"a": 6.122, "b": 9.593, "c": 6.683}, "sites": [["Ca", "4a", 0, 0, 0], ["Fe", "4c", 0, 0.3526, 0.25], ["In", "4c", 0, 0.6561, 0.25], ["O", "8f", 0, 0.2432, 0.0185], ["O", "8g", 0.2291, 0.4898, 0.25]], "relaxed_in": "r²SCAN+U (U = 2.5 eV on Fe)", "starting_structure": "a calculated one from the Alexandria database"}, "values": {"neel_temperature_K": null, "mean_field_temperature_K": null, "curie_weiss_temperature_K": -20, "model_keeps_the_order": false, "magnon_bandwidth_meV": null, "mean_spins_with_what_they_induce_μB": {"Fe": 5.0}, "chief_couplings": [{"pair": "Fe–Fe", "distance_Å": 4.38, "neighbours": 2, "spins": "half opposed", "J_meV": -1.36}, {"pair": "Fe–Fe", "distance_Å": 4.94, "neighbours": 4, "spins": "half opposed", "J_meV": 0.24}, {"pair": "Fe–Fe", "distance_Å": 5.69, "neighbours": 4, "spins": "parallel", "J_meV": 0.44}, {"pair": "Fe–Fe", "distance_Å": 6.12, "neighbours": 2, "spins": "parallel", "J_meV": -0.24}, {"pair": "Fe–Fe", "distance_Å": 6.68, "neighbours": 2, "spins": "opposed", "J_meV": -1.76}, {"pair": "Fe–Fe", "distance_Å": 7.53, "neighbours": 4, "spins": "half opposed", "J_meV": -0.25}, {"pair": "Fe–Fe", "distance_Å": 8.78, "neighbours": 8, "spins": "opposed", "J_meV": -0.03}]}, "ground_state": {"method": "r²SCAN+U", "program": "dft", "energy_above_hull_meV_per_atom": 128, "magnetic_order": "antiferromagnetic"}, "notes_on_the_results": {"notes": ["They are fitted to E = −Σ J e·e over pairs of unit vectors, so a positive J favours parallel spins. There are 7 couplings, out to 8.8 Å, which take in those of longer bonds. The fit has no separate term for one bond within that reach, at 7.55 Å, so its coupling is either missing or taken in by others. The fit misses the energies by 0.01 meV per spin, where those energies span 7.6 meV per spin.", "All of one atom's couplings add up to: Fe +5.07 meV. In such a sum each counts as positive where it favours this order. In the model, parallel spins lie 5.2 meV per spin above this order, with the structure held.", "Cooled in UppASD, the model ends in a spiral or canted state, 0.13 meV per spin below this order. That gain is 4.7% of the cooled state's energy. In that state the Fe–Fe pairs at 4.38 Å that are parallel in this order have a mean cosine of −0.17, and the Fe–Fe pairs at 4.38 Å that are opposed in this order have a mean cosine of −0.17.", "In a classical Monte Carlo (UppASD) the cooled state orders at 11 K, against 20 K in mean field. Since that state isn't the collinear order that was calculated, neither of its temperatures is given as a value."]}, "run_times": {"this_property": ["r²SCAN+U single point, 7 runs (28 atoms, spin-polarised): from 8 s to 13 s (both of those: 24 k-points) on 16 vCPUs (AMD EPYC), summing to 77 s.", "r²SCAN+U single point, 9 runs (spin-polarised): from 13 s (14 atoms, 48 k-points) to 65 s (28 atoms, 24 k-points) on 4 vCPUs, summing to 5.3 min.", "UppASD, classical Heisenberg Monte Carlo temperature scan with the model's ground state (4 spins and 52 couplings per cell, supercells of some thousands of spins): 19 s on 16 vCPUs (Intel Xeon).", "Together these used 47 vCPU-minutes."]}}